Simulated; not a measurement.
{"formula": "HfPt9Ga2", "space_group": "P4/mmm", "property": "relaxed structure and formation energy", "method": {"name": "r²SCAN", "program": "our DFT code", "known_error": "On alloys and other crystals with few anions or none in our tests, it missed measured formation enthalpies by 0.05 eV per atom and volumes by 1.5% on average. Its competing phases and elements may have used any of our builds. Put on one zero, their energies agreed within 0.13 meV per atom in nine of ten, but about one magnetic run in fifty ended in another state."}, "notes": ["A learned potential took the relaxation's first steps, and DFT finished it. No distortion of lower symmetry was looked for, except any that an order of spins or orbitals brings, so the crystal may be unstable against one.", "The values with spin–orbit coupling rest on a further run, with no atom moved. All the others leave it out. In our tests on six compounds, our DFT code and VASP differed by 0.01 eV per atom on average in the coupling's effect on the formation energy.", "The hull is built from a list of measured and predicted phases of these elements, in the same method. Most of those were relaxed by a learned potential and then loosely by DFT, which in a few left the potential's cell as it was.", "In our tests the cohesive energies of 22 transition metals missed by 0.4 eV per atom on average, and a compound carries its elements' errors in proportion.", "The states at the Fermi level are averaged over about 0.1 eV.", "A label such as Pt1 counts that element's sites, in the structure's order.", "The formation energy is relative to hcp Hf, fcc Pt and α-Ga.", "Our list of phases has no other structure of this formula, so none was compared."], "structure": {"cell": {"a": 3.952, "c": 11.777}, "sites": [["Hf", "1a", 0, 0, 0], ["Pt", "1c", 0.5, 0.5, 0], ["Pt", "2e", 0, 0.5, 0.5], ["Pt", "2h", 0.5, 0.5, 0.3352], ["Pt", "4i", 0, 0.5, 0.1698], ["Ga", "2g", 0, 0, 0.3398]], "relaxed_in": "r²SCAN", "before_relaxation": {"source": "a calculated one, made by putting other elements into a structure from the Materials Project or the Crystallography Open Database and relaxing it with the learned potential PET-OMat", "space_group": "P4/mmm", "cell": {"a": 3.981, "c": 11.877}, "sites": [["Hf", "1a", 0, 0, 0], ["Pt", "1c", 0.5, 0.5, 0], ["Pt", "2e", 0, 0.5, 0.5], ["Pt", "2h", 0.5, 0.5, 0.3348], ["Pt", "4i", 0, 0.5, 0.169], ["Ga", "2g", 0, 0, 0.3398]]}}, "values": {"formation_energy_eV_per_atom": -0.707, "energy_above_hull_meV_per_atom": 4, "cohesive_energy_eV_per_atom": 5.97, "band_gap_eV": 0.0, "states_at_fermi_level_per_eV_per_atom": 0.58, "unenhanced_sommerfeld_coefficient_mJ_per_K2_per_mol_of_atoms": 1.37, "density_g_per_cm3": 18.72, "volume_Å3_per_atom": 15.33, "magnetic_order": "none", "formation_energy_with_spin_orbit_eV_per_atom": -0.678, "band_gap_with_spin_orbit_eV": 0.0, "states_at_fermi_level_with_spin_orbit_per_eV_per_atom": 0.53, "dimensions_of_bonding": 3, "is_polar": false, "nearest_neighbours_Å": {"Pt–Ga": 2.73, "Pt–Pt": 2.77, "Hf–Pt": 2.79}, "neighbours": {"Hf": "12 Pt (4 at 2.79 and 8 at 2.81 Å) [cuboctahedron]", "Pt1": "4 Hf at 2.79 Å and 8 Pt at 2.81 Å [cuboctahedron]", "Pt2": "4 Ga at 2.73 Å and 8 Pt (4 at 2.77 and 4 at 2.79 Å) [cuboctahedron]", "Pt3": "8 Pt at 2.77 Å and 4 Ga at 2.80 Å [cuboctahedron]", "Pt4": "8 Pt (2 at 2.77, 4 at 2.79 and 2 at 2.81 Å), 2 Hf at 2.81 Å and 2 Ga at 2.81 Å [cuboctahedron]", "Ga": "12 Pt (4 at 2.73, 4 at 2.80 and 4 at 2.81 Å) [cuboctahedron]"}, "shortest_distances_of_other_pairs_Å": {"Ga–Ga": 3.77, "Hf–Hf": 3.95}, "lowest_mixture_of_other_formulas": [{"formula": "HfPt6Ga", "space_group": "P4/mmm", "share_of_atoms": 0.667, "formation_energy_eV_per_atom": -0.826, "structure_is_from": "Alexandria"}, {"formula": "Pt3Ga", "space_group": "P4/mbm", "share_of_atoms": 0.333, "formation_energy_eV_per_atom": -0.48, "structure_is_from": "the Materials Project"}], "energy_above_that_mixture_meV_per_atom": 4}, "notes_on_the_results": {"notes": ["The relaxed crystal is itself among the listed phases, one from Alexandria.", "No lower state came from starting with parallel spins."]}, "run_times": {"relaxation_and_ground_state": ["The learned potential PET-MAD, first guess at the structure, which DFT may not use (12 atoms): 21 s on 4 vCPUs (Intel Xeon).", "Our DFT code, r²SCAN single point, 5 runs (12 atoms): from 11 s (243 k-points, light settings) to 22 s (243 k-points, spin-polarised, light settings) on 4 vCPUs (AMD EPYC), summing to 87 s.", "Our DFT code, r²SCAN relaxation (12 atoms, 196 k-points, 4 steps): 12 s on 16 vCPUs (AMD EPYC).", "Our DFT code, r²SCAN single point with band energies (12 atoms, 256 k-points, bands at 126 k-points): 12 s on 16 vCPUs (AMD EPYC).", "Our DFT code, r²SCAN single point with density of states (12 atoms, 128 k-points, 1,024-point k-mesh for the density of states): 11 s on 16 vCPUs (AMD EPYC).", "Our DFT code, r²SCAN+SOC single point with density of states (12 atoms, 128 k-points, 1,024-point k-mesh for the density of states): 38 s on 16 vCPUs (AMD EPYC).", "Together these used 27 vCPU-minutes."]}}